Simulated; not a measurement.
{"material": "amorphous Si₉₅Ti₅ oxide", "nominal_atomic_percent": {"O": 66.67, "Si": 31.67, "Ti": 1.67}, "how_its_cells_were_made": "The learned potential PET-MAD-S 1.6 cooled 6 melts of about 99 atoms (starting temperature 4300 to 4500 K) at 95 to 99 K/ps, with its pressure corrected to DFT's, to 45% of their starting temperature, and then to 300 K in a few ps. VASP, in r²SCAN+rVV10 without spin, then relaxed each glass's atoms and volume at 0 K. Springs kept the hot anions from pairing. So fast a quench leaves more disorder than a real glass has, and the composition may really crystallise or unmix.", "cell": "Number 6 of 6. One cell's values scatter about the glass's.", "atoms_in_the_cell": {"O": 66, "Si": 31, "Ti": 2}, "structure": {"method": "A learned potential's quench, last relaxed in r²SCAN+rVV10 by our DFT code.", "cubic_cell_side_angstrom": 11.387, "positions_angstrom": {"O": [[4.78, 7.5, 6.62], [6.4, 2.09, 3.45], [6.68, 9.95, 8.27], [8.75, 3.75, 11.09], [8.23, 0.75, 7.96], [10.62, 0.99, 1.32], [6.81, 7.5, 1.53], [6.93, 4.93, 9.55], [1.27, 0.7, 10.39], [10.75, 7.47, 8.79], [8.8, 5.71, 2.2], [10.3, 9.61, 1.61], [0.47, 5.52, 7.56], [6.69, 5.06, 0.76], [4.57, 1.62, 5.25], [2.79, 4.43, 8.16], [7.67, 9.85, 1.8], [5.43, 5.31, 5.15], [8.61, 5.88, 4.74], [6.69, 7.67, 4.87], [8.33, 1.43, 0.6], [11.08, 1.07, 4.79], [6.93, 5.57, 7.12], [8.39, 1.28, 4.88], [0.97, 2.68, 8.72], [1.93, 1.81, 3.8], [0.44, 9.33, 6.94], [3.11, 9.48, 7.29], [6.28, 2.79, 10.93], [0.82, 10.96, 2.98], [8.82, 6.44, 11.28], [8.92, 8.31, 3.66], [10.31, 1.91, 10.3], [9.07, 7.95, 6.26], [1.74, 4.2, 2.67], [5.96, 0.67, 1.07], [10.56, 3.47, 1.15], [3.52, 0.15, 0.32], [4.06, 7.19, 4.15], [7.25, 3.42, 5.63], [7.38, 7.46, 8.81], [9.22, 5.49, 8.28], [11.12, 5.14, 10.09], [4.36, 0.3, 2.96], [3.21, 1.91, 7.51], [1.55, 6.63, 3.41], [9.5, 9.87, 8.56], [9.62, 10.82, 6.19], [6.69, 0.44, 10.01], [2.67, 7.03, 8.14], [2.12, 2.15, 1.13], [10.86, 5.02, 3.73], [2.02, 8.44, 5.14], [4.82, 8.33, 9.06], [0.11, 5.94, 1.35], [8.7, 3.48, 3.5], [9.57, 10.88, 3.44], [10.95, 0.63, 8.18], [1.87, 11.04, 5.44], [5.64, 0.89, 7.55], [6.69, 9.04, 10.79], [3.19, 2.43, 10.09], [4.01, 2.89, 2.89], [5.08, 9.63, 1.41], [5.21, 3.47, 7.09], [2.41, 5.86, 5.82]], "Si": [[4.67, 1.96, 6.83], [10.74, 5.85, 8.7], [2.55, 1.36, 11.17], [2.51, 6.99, 4.63], [1.87, 9.6, 6.23], [6.52, 9.0, 1.0], [2.57, 2.9, 8.64], [6.86, 1.34, 11.33], [7.74, 6.25, 1.08], [8.3, 7.45, 4.94], [1.15, 0.51, 4.29], [9.0, 9.49, 2.6], [10.85, 11.07, 2.12], [6.4, 8.68, 9.23], [9.75, 2.25, 0.4], [4.83, 1.72, 3.66], [2.08, 5.69, 7.42], [9.66, 0.35, 4.89], [9.58, 11.28, 7.79], [2.42, 2.78, 2.58], [0.71, 5.43, 2.75], [0.18, 1.46, 9.43], [6.78, 0.18, 8.44], [7.65, 2.59, 4.32], [7.67, 5.9, 8.51], [9.27, 4.99, 3.57], [7.18, 4.12, 10.91], [5.28, 6.93, 5.19], [3.84, 8.1, 7.79], [6.2, 4.43, 6.27], [4.66, 11.2, 1.43]], "Ti": [[10.23, 5.13, 0.28], [10.27, 8.61, 7.52]]}}, "density": {"method": "The volume that VASP's r²SCAN+rVV10 gave after the learned potential's quench.", "known_error": "It was 4% from the measured density (root mean square) in 45 oxide glasses and dense films.", "g_per_cm3": 2.27}, "thermal_conductivity": {"method": "Calculated by the harmonic theory of Allen and Feldman, in r²SCAN+rVV10 without spin, by our plane-wave PAW DFT code. That relaxed the cell's atoms again at its volume, to 0.003 eV/Å, and found its force constants by perturbation theory, at 500 eV and Γ. They were interpolated to 4×4×4 wavevectors, with the long-ranged forces of the Born charges. A mode's diffusivity sums its couplings to the others by the heat flux, and we gave that sum's delta function a Gaussian's standard deviation of 1.5 meV, which is four spacings of the lower half of the modes. The modes have Bose–Einstein statistics, and the structure is frozen at every temperature. Anharmonicity, the long free paths of sound waves, any electrons' heat and a film's interfaces are left out.", "known_error": "It usually reads low, and it failed its check on films. For about 55 bulk oxide glasses at room temperature, it gave a median 0.8 of the measured value, and 0.65 to 1.1 for eight in ten. About a quarter of those were measured as diffusivities, which we multiplied by our own heat capacities. For 19 oxide and nitride films the median was 0.8 too, but that range was 0.5 to 1.6, and it predicted the changes between one laboratory's films no better than assuming none. In–Zn and In–Ga–Zn oxides read 0.45 to 0.75, and no oxide of Hf or Zr could be checked. Other temperatures are nearly unchecked, and the cold values can be much lower still, as Si₃N₄'s was at 100 K.", "at_300_k_w_per_m_k": 0.943, "along_x_y_and_z_at_300_k_w_per_m_k": [1.04, 0.918, 0.872], "by_temperature_w_per_m_k": {"100 K": 0.472, "150 K": 0.655, "200 K": 0.782, "250 K": 0.874, "300 K": 0.943, "400 K": 1.04, "500 K": 1.1, "600 K": 1.14}}, "dielectric_response": {"method": "Perturbation theory in r²SCAN+rVV10 by our DFT code, on a shifted 2×2×2 mesh, with the ions' part from the harmonic modes at Γ. One soft mode can dominate that part in a cell.", "known_error": "These weren't themselves checked against measurements. In 356 oxide cells both constants were a median 2% above those of a method in VASP, whose static constant erred by about 25% against measured oxides. That one was 1.6 to 1.8 times too high for five of nine films with much La or Zr, and only 0.4 to 0.6 of the four highest measured constants, those of Nb₂O₅, SrTa₂O₆, LaLuO₃ and a bismuth borate.", "electronic_dielectric_constant": 2.24, "static_dielectric_constant": 4.19, "mean_born_charges_e": {"O": -1.64, "Si": 3.26, "Ti": 3.67}}, "run_times": ["r²SCAN+rVV10 relaxation, perturbation theory with a field and Allen–Feldman sums in our DFT code (99 atoms): 461 s on 16 vCPUs (AMD EPYC)."]}